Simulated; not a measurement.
{"formula": "Sr2Np2O7", "space_group": "P2_1/m", "property": "relaxed structure and formation energy", "method": {"name": "r²SCAN", "program": "dft", "known_error": "On compounds of Pa to Cm in our tests, with or without rVV10, it missed over 50 measured formation enthalpies by 0.07 to 0.08 eV per atom and 147 volumes by 2.2% on average."}, "notes": ["A learned potential took the relaxation's first steps, and DFT finished it. No distortion of lower symmetry was looked for, except any that an order of spins or orbitals brings, so the crystal may be unstable against one.", "The values with spin–orbit coupling rest on a further run, with no atom moved and the spins started along c. All the others leave it out. With Pa to Cm we haven't tested the coupling's effect on the formation energy against measurement, and it can differ much between functionals and between programs.", "The hull is built from a list of measured and predicted phases of these elements, in the same method. Most of those were relaxed by a learned potential and then loosely by DFT, which in a few left the potential's cell as it was.", "In our tests the cohesive energies of Th to Cm missed by up to 1 eV per atom.", "A label such as Sr1 counts that element's sites, in the structure's order.", "The formation energy is relative to fcc Sr (ferromagnetic in r²SCAN, unlike the real metal; the moments lower that metal by about 8 meV per Sr atom), α-Np and O₂ molecules.", "Our list of phases has no other structure of this formula, so none was compared.", "A partly filled 5f shell has several states in r²SCAN, and a calculation can end in one that is up to 0.1 eV per atom above the lowest, with another gap and another ranking of the magnetic orders.", "The moments on neptunium are the spins alone, without the orbital moment, which opposes the spin and is usually as large or larger. The real moments on neptunium, and their order, may be quite different, or they may vanish.", "Neptunium has no stable isotope, so this crystal is radioactive.", "Its gap is called direct or indirect in the zone of the magnetic cell, which is twice as large as the crystal's primitive cell and folds its bands. r²SCAN puts the filled 5f levels of neptunium too high and the empty ones too low, so the real gap may be much wider than r²SCAN's, as it was by 1.5 to 2 eV in our tests of three dioxides.", "With spin–orbit coupling a gap in r²SCAN is usually too narrow, so it needn't be nearer the real one than the gap without.", "r²SCAN can choose the wrong magnetic order, or give one to a crystal that really has none."], "caution": "Some of these results are doubtful; see the notes after them.", "values": {"formation_energy_eV_per_atom": -3.414, "energy_above_hull_meV_per_atom": 0, "cohesive_energy_eV_per_atom": 6.34, "band_gap_eV": 0.93, "gap_is_direct": true, "least_direct_gap_eV": 0.93, "density_g_per_cm3": 7.42, "volume_Å3_per_atom": 15.5, "magnetic_order": "antiferromagnetic", "kind_of_order_is_decided_in_this_method": true, "net_moment_μB_per_formula_unit": 0.0, "formation_energy_with_spin_orbit_eV_per_atom": -3.441, "band_gap_with_spin_orbit_eV": 0.76, "dimensions_of_bonding": 3, "is_polar": false, "nearest_neighbours_Å": {"Np–O": 1.94, "Sr–O": 2.49}, "neighbours": {"Sr1": "8 O at 2.54 to 2.83 Å", "Sr2": "7 O at 2.49 to 2.59 Å", "Np1": "6 O (2 at 2.00, 2 at 2.22 and 2 at 2.23 Å) [NpO₆ octahedron, uneven bonds, angles 77 to 103°]", "Np2": "7 O (2 at 1.94 to 1.99 and 5 at 2.23 to 2.63 Å, the nearest two 176° apart)", "O1, O3 and O4": "1 Np at 1.94 to 2.00 Å and 3 Sr at 2.49 to 2.62 Å", "O2": "3 Np (2 at 2.23 and 1 at 2.39 Å) and 1 Sr at 2.58 Å", "O5": "3 Np (1 at 2.22, 1 at 2.23 and 1 at 2.63 Å, the nearest two 141° apart) and 1 Sr at 2.83 Å"}, "shortest_distances_of_other_pairs_Å": {"Sr–Np": 3.67, "Np–Np": 3.82, "Sr–Sr": 3.88}, "lowest_mixture_of_other_formulas": [{"formula": "Sr5Np5O18", "space_group": "P-1", "share_of_atoms": 0.636, "formation_energy_eV_per_atom": -3.401, "structure_is_by_analogy": true}, {"formula": "Sr3NpO6", "space_group": "R-3", "share_of_atoms": 0.227, "formation_energy_eV_per_atom": -3.258, "structure_is_from": "Alexandria"}, {"formula": "NpO2", "space_group": "Fm-3m", "share_of_atoms": 0.136, "formation_energy_eV_per_atom": -3.689, "structure_is_from": "the Materials Project"}], "energy_above_that_mixture_meV_per_atom": -6}, "structure": {"cell": {"a": 6.566, "b": 8.005, "c": 6.935, "beta": 110.72}, "sites": [["Sr", "2a", 0, 0, 0], ["Sr", "2e", 0.0151, 0.25, 0.4837], ["Np", "2d", 0.5, 0, 0.5], ["Np", "2e", 0.4881, 0.25, 0.9652], ["O", "2e", 0.172, 0.25, 0.8668], ["O", "2e", 0.4348, 0.25, 0.6061], ["O", "2e", 0.8112, 0.25, 0.0879], ["O", "4f", 0.1762, 0.522, 0.3974], ["O", "4f", 0.4572, 0.0459, 0.1725]], "relaxed_in": "r²SCAN", "before_relaxation": {"source": "a guess, made by putting other elements into another crystal's structure, and relaxing or resizing it with learned potentials", "space_group": "P2_1/m", "cell": {"a": 6.628, "b": 8.001, "c": 6.895, "beta": 110.4}, "sites": [["Sr", "2a", 0, 0, 0], ["Sr", "2e", 0.0205, 0.25, 0.488], ["Np", "2d", 0.5, 0, 0.5], ["Np", "2e", 0.4922, 0.25, 0.9709], ["O", "2e", 0.1773, 0.25, 0.8725], ["O", "2e", 0.4371, 0.25, 0.5974], ["O", "2e", 0.8135, 0.25, 0.0955], ["O", "4f", 0.1806, 0.5244, 0.4018], ["O", "4f", 0.4565, 0.0418, 0.1747]]}}, "notes_on_the_results": {"notes": ["Through its 8 O, Sr1 shares edges with 6 Sr and 6 Np. Through its 7 O, Sr2 shares edges with 6 Sr and 3 Np, and corners with 3 Np. Through its 6 O, Np1 shares edges with 4 Sr and 2 Np, and corners with 2 Sr and 4 Np (Np–O–Np 128 to 141°). Through its 7 O, Np2 shares edges with 5 Sr and 4 Np, and corners with 1 Sr and 2 Np.", "The relaxed crystal is itself among the listed phases, one built by analogy.", "Its band edges weren't searched for again with spin–orbit coupling, so its gap with that may be too wide."]}, "run_times": {"relaxation_and_ground_state": ["The learned potential PET-OMat, first guess at the structure, which DFT may not use (22 atoms): 12 s on 4 vCPUs (AMD EPYC).", "r²SCAN single point, 40 runs (spin-polarised): from 22 s (22 atoms, 60 k-points, light settings) to 15 min (44 atoms, 75 k-points) on 16 vCPUs, summing to 2.5 h.", "r²SCAN single point (22 atoms, 60 k-points, light settings): 24 s on 4 vCPUs (AMD EPYC).", "r²SCAN single point (44 atoms, 75 k-points, spin-polarised): 16 min on 32 vCPUs (Intel Xeon).", "r²SCAN relaxation, with its SCF unconverged (22 atoms, 60 k-points, spin-polarised): 2.1 min on 16 vCPUs (Intel Xeon).", "r²SCAN relaxation, 5 runs (spin-polarised): from 3.5 min (22 atoms, 60 k-points, 5 steps) to 20 min (22 atoms, 60 k-points, 9 steps) on 16 vCPUs, summing to 53 min.", "r²SCAN relaxation (44 atoms, 30 k-points, spin-polarised, 5 steps): 11 min on 32 vCPUs (Intel Xeon).", "r²SCAN single point with band energies, 3 runs (44 atoms, spin-polarised): from 2.0 min (24 k-points, bands at 13 k-points) to 6.0 min (72 k-points, bands at 17 k-points) on 16 vCPUs, summing to 11 min.", "r²SCAN+SOC single point with band energies (44 atoms, 24 k-points, bands at 13 k-points): 31 min on 16 vCPUs (Intel Xeon).", "Together these used 80 vCPU-hours."]}}